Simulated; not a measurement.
{"capacitor": "A film of wurtzite AlN (0001), 6 cation planes thick, at the polar bulk's lattice, between Pt(111) electrodes", "model": "It's a periodic stack at 0 K, which starts as one domain with abrupt, coherent interfaces, though the search may move their outermost anions. One slab of the electrode joins the film's top to the next image's bottom, which shorts the capacitor. The cell's area is 25.0 Å², each plane has 3 of the film's cations, and the electrodes are strained onto it. Unless a change is named, the film starts stoichiometric, in whole bilayers. Polarisation is counted from the flat, layered form's, so it points to the metal-polar face.", "method": "Plane-wave PAW DFT in VASP 6.6.1 at 520 eV, with 6 irreducible k-points, Gaussian smearing of 0.15 eV and no spin. For each face the learned potential PET-MAD proposed structures, from a basin-hopping search of the registry and the outermost atoms' places, at one orientation of the electrode. Where it found several low ones, they were ranked by three DFT steps each, in a film of 6 cation planes whose middle was held as in the bulk. The whole stack's atoms and its third cell vector were then relaxed in r²SCAN+rVV10, with PET-MAD proposing the steps. Every other method is a single point on that structure. A barrier is the distance from the Fermi level to the film's band edge, extrapolated to its outermost cations along the straight line of the electrostatic potential at its middle's atoms, whose slope is the field. In a polar (001) fluorite that line is fitted with a tail from each face, which falls to 31% a plane, so its field is the one that the middle would have without the faces' distortions. r²SCAN+rVV10's edges are those of a crystal that repeats the film's middle, on a Γ-centred mesh and without spin–orbit coupling. Each other method's edges are those, moved by its difference from r²SCAN+rVV10 in the bulk. r²SCAN+rVV10, PBEsol, LDA and RPBE, whose gaps are too small, are each self-consistent in the whole stack, as is TASK, whose gap is wider. The values with HSE06's edges keep r²SCAN+rVV10's potential and Fermi level in the stack. The polarisation is the Berry phase of the crystal that repeats the middle, and the displacement field adds the electrons' response to the film's field, by PBEsol's optical permittivity. A layer's offset is null where it lacks a fifth or more of the bulk's anions. A contact is a pair within 1.2 times the sum of its covalent radii, and isn't a bond where anions lie between two metals.", "known_errors": "These ideal interfaces miss our marks against measured ones, which are rough, oxidised and full of defects. Our 52 barriers with HSE06's edges are a mean of 0.6 eV (28%) off, counting three that we couldn't calculate as wholly wrong, and their changes between electrodes 0.47 eV (94%), with 71% of signs right. In GaN the Fermi level always came out too near the valence band, by up to 1.2 eV. In our own tests, HSE06 in the whole stack differed from its edges alone by a mean of 0.15 eV, and by up to 0.7 (25%). An electrode twice as thick moved two stacks' barriers by up to 0.07 eV (3%), and Quantum ESPRESSO matched VASP's PBEsol barriers to a mean of 0.01 eV (under 1%). The barriers' changes on switching also miss our mark. Eight are a mean of 0.7 eV (130%) from measured ones, which is worse than guessing no change. SrRuO₃'s screening length on BaTiO₃ is 2.1 and 3.4 times two measured ones. An electrode twice as thick moved two stacks' changes by 0.05 eV (14 and 10%). Faces of nearly the same energy can have very different barriers, and the search can miss a lower one. Between HfO₂, Hf₀.₅Zr₀.₅O₂ and ZrO₂ on one electrode, beyond the usual shift between those films, 30% of the barriers differed by over 0.25 eV (14% of their mean), and the worst by 2.5 eV, which can reverse the change on switching. So such a difference may come from the face that was found, and not from the film or electrode.", "numerical_checks": "The relaxation took 5 DFT points, and left a largest force of 0.027 eV/Å. A single point with spin ended with no moment over 0.05 µB. A finer k-mesh moves PBEsol's barriers by up to 0.024 eV (0.6% of its gap), and the voltage across the film from 0.012 to 0.035 V.", "doubts": ["Some of these results are doubtful; see the notes after them."], "the_film's_bulk": {"lattice": "stress-free", "atoms_in_its_cell": 4, "that_cell's_r²SCAN+rVV10_edges_A": [3.101, 3.101, 4.968], "angles_deg": [90.0, 90.0, 120.0], "gaps_eV": {"r²SCAN+rVV10": 4.93, "PBEsol": 4.22, "LDA": 4.32, "RPBE": 4.34, "TASK": 6.01, "HSE06": 5.67}, "the_polar_phase's_r²SCAN+rVV10_polarisation_across_the_film_uC_per_cm2": 135.2, "its_PBEsol_optical_permittivity": 4.7}, "the_electrodes": {"crystal": "fcc Pt", "face": "Pt(111)", "r²SCAN+rVV10_bulk_a_b_c_A": [3.935, 3.935, 3.935], "principal_strains_to_fit_the_film_percent": [-3.5, -3.5], "atomic_planes": 5, "atoms_in_its_first_plane": {"Pt": 4}}, "on_switching": {"about": "The downward state is the upward one inverted. Each polarity has its own lowest interfaces, so these include any change in their bonding or registry, which a real electrode may not follow. The effective screening length is ε₀ times the barrier's change over the displacement field's, and is negative where that bonding outweighs the imperfect screening.", "either_electrode": {"electron_barrier_with_the_polarisation_pointing_away_less_towards_it_eV": {"r²SCAN+rVV10": -0.02, "PBEsol": -0.01, "LDA": 0.02, "RPBE": -0.01, "TASK": -0.04, "the_methods_agree_in_sign": "too close to tell", "PBEsol_on_a_finer_k-mesh": -0.04}, "r²SCAN+rVV10_effective_screening_length_A": -0.001}}, "polarised_upwards": {"outcome": "It stays polar, with 100% of the bulk's polarisation across its middle.", "between_the_outermost_cation_planes_A": 12.47, "barriers_at_the_bottom_and_top_eV": {"HSE06's edges on r²SCAN+rVV10's line-up": {"for_electrons": [3.59, 3.61], "for_holes": [2.08, 2.06]}, "r²SCAN+rVV10": {"for_electrons": [3.49, 3.52], "for_holes": [1.43, 1.41]}, "PBEsol": {"for_electrons": [2.98, 2.99], "for_holes": [1.24, 1.23]}, "LDA": {"for_electrons": [3.1, 3.08], "for_holes": [1.22, 1.24]}, "RPBE": {"for_electrons": [3.05, 3.06], "for_holes": [1.29, 1.27]}, "TASK": {"for_electrons": [4.4, 4.43], "for_holes": [1.61, 1.57]}, "PBEsol_on_a_finer_k-mesh": {"for_electrons": [2.98, 3.01], "for_holes": [1.24, 1.2]}}, "upward_field_in_the_film_MV_per_cm": {"r²SCAN+rVV10": 0.2, "PBEsol": 0.1, "LDA": -0.2, "RPBE": 0.1, "TASK": 0.3}, "r²SCAN+rVV10_in_the_middle": {"upward_polarisation_of_its_structure_at_no_field_uC_per_cm2": 135.2, "upward_displacement_field_uC_per_cm2": 135.2, "strain_across_the_film_percent": 0.0}, "r²SCAN+rVV10_cation_planes_from_the_bottom": {"height_A": [0.0, 2.49, 4.98, 7.46, 9.95, 12.47], "cations'_offset_above_their_layer's_anions_A": [0.51, 0.59, 0.59, 0.59, 0.59, 0.63], "that_offset_in_the_bulk_A": [0.59, 0.59, 0.59, 0.59, 0.59, 0.59], "states_at_the_Fermi_level_per_eV_and_cation": [0.0064, 0.0013, 0.00023, 0.00052, 0.0047, 0.011], "cations'_mean_Bader_charge_e": [2.4, 2.4, 2.4, 2.4, 2.4, 2.36]}, "r²SCAN+rVV10_interfaces": {"bottom": {"outermost_cations_to_the_electrode's_first_plane_A": 2.64, "that_plane's_buckling_A": 0.34, "outermost_non-metals'_heights_beyond_those_cations_A": {"N": [0.5, 0.51, 0.53]}, "contacts_from_the_film_to_the_electrode": [{"pair": "N–Pt", "per_nm2": 12.0, "shortest_and_mean_A": [2.16, 2.17]}, {"pair": "Al–Pt", "per_nm2": 28.0, "shortest_and_mean_A": [2.78, 3.0]}], "Bader_charge_of_the_electrode's_nearer_half_e_per_nm2": 1.27, "outermost_non-metals'_mean_Bader_charges_e": {"N": -1.94}, "search": "PET-MAD relaxed 192 structures, and DFT tried 2. In J/m² over the chosen one they had 0.00, 0.04 in r²SCAN+rVV10, roughly, and 0.00, 0.05 on PET-MAD."}, "top": {"outermost_cations_to_the_electrode's_first_plane_A": 2.36, "that_plane's_buckling_A": 0.13, "outermost_non-metals'_heights_beyond_those_cations_A": {"N": [-0.63, -0.63, -0.62]}, "contacts_from_the_film_to_the_electrode": [{"pair": "Al–Pt", "per_nm2": 24.0, "shortest_and_mean_A": [2.53, 2.72]}], "Bader_charge_of_the_electrode's_nearer_half_e_per_nm2": -6.89, "outermost_non-metals'_mean_Bader_charges_e": {"N": -2.36}, "search": "PET-MAD relaxed 192 structures, and DFT tried 2. In J/m² over the chosen one they had 0.00, 0.01 in r²SCAN+rVV10, roughly, and 0.00, 0.01 on PET-MAD."}}, "r²SCAN+rVV10_structure": {"formula": "N18Al18Pt20", "cell_A": [[0.0, 5.371, 0.0], [-4.651, 2.685, 0.0], [-1.0, 1.25, 27.201]], "atoms_x_y_z_A": "Pt -1.80 5.89 -5.18; Pt -4.17 4.53 -5.13; Pt -1.79 3.23 -4.99; Pt -4.09 7.23 -4.99; Pt -2.97 5.20 -2.89; Pt -0.76 1.11 -2.57; Pt -0.56 3.78 -2.55; Pt -3.00 2.63 -2.55; N -1.38 6.11 -0.53; N -4.58 6.11 -0.51; N -2.98 3.33 -0.50; Al -2.98 5.19 -0.11; Al -4.53 7.87 0.06; Al -1.43 2.50 0.06; N -2.98 5.19 1.84; N -4.53 7.87 1.94; N -1.43 2.50 1.94; Al -2.98 3.41 2.49; Al -4.52 6.08 2.49; Al -1.44 6.08 2.50; N -1.44 6.08 4.39; N -2.98 3.41 4.39; N -4.52 6.08 4.39; Al -4.53 7.88 4.97; Al -1.43 2.51 4.97; Al -2.98 5.19 4.99; N -4.53 7.88 6.87; N -1.43 2.51 6.87; N -2.98 5.19 6.88; Al -1.43 6.09 7.46; Al -4.53 6.09 7.46; Al -2.98 3.40 7.47; N -1.43 6.09 9.36; N -2.97 3.41 9.36; N -4.53 6.09 9.36; Al -4.53 7.88 9.95; Al -1.43 2.51 9.95; Al -2.98 5.20 9.95; N -4.52 7.89 11.84; N -2.98 5.20 11.84; N -1.43 2.50 11.86; Al -2.97 3.42 12.47; Al -4.54 6.11 12.47; Al -1.43 6.07 12.48; Pt -1.35 4.45 14.74; Pt -3.69 5.79 14.86; Pt -1.35 1.74 14.86; Pt -3.66 3.11 14.88; Pt -0.53 3.05 17.28; Pt -2.85 1.70 17.29; Pt -0.54 0.36 17.32; Pt -2.86 4.38 17.33; Pt -3.98 6.48 19.67; Pt -1.65 2.45 19.68; Pt -1.67 5.13 19.77; Pt -3.99 3.79 19.77"}}, "notes_on_the_results": {"doubts": ["In this stack, the bottom electrode's planes 1 and 2, counted from the film, slid over the next by up to 0.8 Å, out of its crystal's stacking.", "In this stack, the top electrode's plane 2, counted from the film, slid over the next by 0.7 Å, out of its crystal's stacking."]}, "run_times": ["r²SCAN+rVV10 relaxation of the film's bulk crystal in VASP (4 atoms): 126 s on 32 vCPUs (AMD EPYC).", "r²SCAN+rVV10, PBEsol, LDA, RPBE, TASK band edges of the film's bulk crystal in VASP (4 atoms): 22 s on 32 vCPUs (AMD EPYC).", "HSE06 band edges of the film's bulk crystal in VASP (4 atoms): 49 s on 32 vCPUs (AMD EPYC).", "r²SCAN+rVV10 Berry phases and PBEsol optical permittivity of the film's bulk crystal in VASP (4 atoms): 206 s on 32 vCPUs (Intel Xeon).", "r²SCAN+rVV10 relaxation of an electrode's bulk crystal in VASP (4 atoms): 309 s on 16 vCPUs (AMD EPYC).", "search for an interface's structure with the learned potential PET-MAD, 2 runs (44 atoms): 285 to 323 s each on 32 vCPUs (AMD EPYC).", "first relaxation of a capacitor with the learned potential PET-MAD, 3 runs (56 atoms): 11 to 17 s each on 8 vCPUs (Intel Xeon).", "r²SCAN+rVV10 relaxation of a capacitor in VASP, with steps from PET-MAD, 4 runs (56 atoms): 505 to 852 s each on 32 vCPUs (AMD EPYC, Intel Xeon).", "r²SCAN+rVV10 single point of a capacitor in VASP, with Bader charges by critic2 (56 atoms): 275 s on 32 vCPUs (Intel Xeon).", "PBEsol, LDA, RPBE single points of a capacitor in VASP (56 atoms): 231 s on 32 vCPUs (AMD EPYC).", "PBEsol single point of a capacitor in VASP (56 atoms): 192 s on 32 vCPUs (Intel Xeon).", "r²SCAN+rVV10 single point of a capacitor with spin in VASP (56 atoms): 458 s on 32 vCPUs (AMD EPYC).", "TASK single point of a capacitor in VASP (56 atoms): 207 s on 32 vCPUs (AMD EPYC).", "r²SCAN+rVV10 band edges and Berry phase of a crystal that repeats the film's middle in VASP (4 atoms): 52 s on 32 vCPUs (AMD EPYC)."]}